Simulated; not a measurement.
{"formula": "GeO2", "space_group": "P3_121", "property": "second-order optical susceptibility", "method": {"name": "r²SCAN perturbation theory to third order, for the electrons at low frequency with the ions held", "program": "The DFT code, with our own scripts for the figures over directions", "known_error": "In our tests on 17 crystals with gaps over 1.5 eV in r²SCAN, a main entry was typically 15% from the one measured with infrared light and at worst 3 times it, in NaNO₂, and small entries were far rougher."}, "notes": ["The response has local fields but no excitons, and keeps r²SCAN's own gap, which is about 4.2 eV on its k-mesh, though a mesh can miss the band edges.", "d is half of χ⁽²⁾, in Voigt's notation with x along a and z along c. Symmetry, and Kleinman's at low frequency, gives the entries that aren't listed, and all change sign in the inverted crystal.", "A powder's d is Kurtz and Perry's root mean square over orientations, which ignores phase matching. The largest d is a size, without its sign.", "The remaining notes are on the crystal's structure and ground state.", "A real form can lie above another if it is made at high pressure or temperature. DFT can also misrank two forms, as r²SCAN puts rutile above anatase, and hcp Co above bcc.", "The gap in r²SCAN is typically 20 to 30% too narrow, by our tests."], "structure": {"cell": {"a": 4.988, "c": 5.675}, "sites": [["Ge", "3a", 0.451, 0, "1/3"], ["O", "6c", 0.093, 0.6968, 0.4232]], "relaxed_in": "r²SCAN", "starting_structure": "a measured one from the Crystallography Open Database"}, "values": {"powder_d_pm_per_V": 1.12, "largest_d_with_pump_and_harmonic_polarised_alike_pm_per_V": 1.63, "light_polarised_for_that_d": "along a", "d_pm_per_V": {"d11": 1.63}, "refractive_indices_for_light_polarised": {"across c": 1.708, "along c": 1.736}, "miller_ratio_pm_per_V": 0.152}, "measured": ["Measured: refractive index 1.695 (α-quartz type, in the basal plane).", "Measured: refractive index 1.735 (at 589 nm, along c, polarizing microscope).", "Measured: refractive index 1.735 (α-quartz type, along c).", "Measured: refractive index 1.697 (quartz type, single crystal, at 589 nm, in the basal plane)."], "ground_state": {"method": "r²SCAN", "program": "dft", "energy_above_hull_meV_per_atom": 58, "magnetic_order": "none"}, "notes_on_the_results": {"notes": ["Miller's ratio is the powder's d over the cube of the mean linear susceptibility. The run bounds its own numerical error at 0.02 pm/V in an entry of d.", "The remaining notes are on the crystal's structure and ground state.", "The crystal lies 58 meV per atom above another structure of this formula, one from the Materials Project in space group P4_2/mnm."]}, "run_times": {"this_property": ["r²SCAN DFPT Raman tensors and χ⁽²⁾ with their ground state (9 atoms, 48 k-points, 384-point k-mesh for the field's response in a reduced basis): 6.7 min on 16 vCPUs (AMD EPYC)."]}}